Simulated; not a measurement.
{"what": "The passage of one O₂ molecule from the gas through monolayer h-BN with a six-atom hole (one ring) whose 6 rim atoms each carry one H.", "series": ["Gases through monolayer h-BN with a six-atom hole (one ring) whose 6 rim atoms each carry one H (the gas changes)", "O₂ through openings in monolayer h-BN (the opening changes)", "O₂ through sheets with a six-atom hole (one ring) whose 6 rim atoms each carry one H (the sheet changes)"], "method": "Plane-wave PAW DFT in VASP 6.6.1, with Gaussian smearing of 0.01 eV, and a correction of the energy for the cell's dipole. Structures, and every value that names no other method, are from r²SCAN+rVV10 on Γ alone, at its own lattice constant. Structures, paths and vibrations are on quicker settings (450 eV, coarser grids and softer datasets), and the values under energies are single points at 500 eV. At each minimum and top the next lower total moment was tried too. So was the next higher, if the free guest and the empty sheet have that much, if moments were opposed, or if the gap for turning a spin was under 1.2 eV. Where a low-lying state had two or more unpaired electrons on separate atoms, one start with those opposed was tried as well. The values of HSE06+D3(BJ), rev-vdW-DF2, RPBE+D3(0) are single points at those structures, from r²SCAN+rVV10's lowest spin state and any of another total within 0.4 eV, and not their own minima or saddles. D3 is added by the library dftd3, with no three-body term. The periodic cell is neutral, with one guest, and the sheet free-standing, with no substrate or field. Spin is collinear, with no spin–orbit coupling. Energies are static, with no zero-point or thermal terms, except where they say so.", "search": "The learned potential PET-MAD-S 1.6 proposed the structures. It relaxed the gas from 36 random places and turns within the sheet, each at a fixed height and within 3.1 Å of the defect's middle, and from ten above it. From 3 of the lowest of those in which the gas and the sheet stayed whole, it pulled the gas out to both sides, which gave 3 whole ways through. r²SCAN+rVV10 followed the lowest from end to end, by our own optimiser: each image was relaxed across the path, with a spring to its proposed place, and the saddles of any highest humps were then converged with no spring. A saddle's order was tested only in the gas's own vibrations. Minima were relaxed in r²SCAN+rVV10 with every atom free and the cell fixed. No way was tried on which the gas comes out in pieces or changes atoms with the sheet, and reactions weren't searched for, so a lower route or minimum may exist.", "lab_check": "This kind missed four of its five marks against measurements, in r²SCAN+rVV10, one of them only for want of two rates. The barriers out of bilayer silica's cage for Ar, Kr and Xe are 1% under, 11% over and 22% over those that we infer from release temperatures on Ru (Zhong et al., Adv. Funct. Mater. 29, 1806583), so their rise from Ar to Xe is 57% too steep. Ten wells on graphene are 19% deeper in all than values scaled from graphite's, and neon's twice as deep. Three wells' heights are within 4%. Of twelve measured limits on rates through perfect sheets, ten are met, and for two we have no rate. We found no measured barrier for a known vacancy, boundary or hole, so those are unchecked.", "known_errors": "The search can miss a lower path or minimum. Eight random cases were searched again, harder and from another seed: seven gave the same within 2 meV, and one a top 16% higher. In cells 1.8 times as large, three cases on graphene and h-BN had tops and wells within 7%. The other functionals are at the main one's lattice constant, so part of their spread is strain. In graphene and h-BN, RPBE gains about 0.8 eV for each Å by which the sheet's bonds lengthen in all, which can be most of a low barrier, and rev-vdW-DF2 a third of that. On the chalcogenides that turns the relaxations' noise into up to 0.01 eV, or all of helium's well. ", "definitions": "Energies count from the free, relaxed gas and the empty sheet, unless they say otherwise. The path runs from above the sheet to below it. A height is that of the gas's centre of mass over the sheet's middle plane, as that lies about the opening. A well is a minimum in which the gas is whole, and none of its atoms lies within 1.2 times their covalent radii's sum of one of the sheet's. A minimum that fails that test counts as bonded, but for a noble gas's. The energy that is simply called the well's is that of the lowest before the path's first hump, or where the faces are alike, of any deeper one after its last, whose mirror image would come first. One within the opening is any between the first and last humps, and can lie outside the sheet. The contacts are the shortest, and the tightest for the atoms' covalent radii, and needn't be whole shells. An element's widening is the mean move, away from the gas and within the sheet's plane, of its atom that is nearest to the gas and any up to 0.3 Å further. A tilt is the angle of the molecule's axis from the upward normal.", "doubts": ["Some of these results are doubtful; see the notes after them."], "empty_sheet": {"cell": "B33N33H6", "lattice_constant_A": 2.498, "faces_are_alike": true, "widest_straight_channel_radius_to_the_nuclei_A": 1.72, "buckling_A": 0.01, "cell_moment_muB": 0, "gap_between_the_cells_levels_at_Γ_eV": {"r²SCAN+rVV10": 4.93, "HSE06+D3(BJ)": 5.62}, "about": "It was relaxed from the lowest form that an earlier search, in our DFT code, had found from starts near the plain cut. One whose atoms have hopped to other sites could be lower.", "largest_move_as_the_opening_relaxed_A": 0.17}, "free_gas": {"bonds_A": ["O–O 1.223"], "moment_muB": {"r²SCAN+rVV10": 2.0, "HSE06+D3(BJ)": 2.0, "rev-vdW-DF2": 2.0, "RPBE+D3(0)": 2.0}}, "outcome": "The search met a minimum in which the gas has broken, 6.78 eV under the free gas in r²SCAN+rVV10, which includes any change in the sheet's own form. The barrier to that wasn't calculated.", "energies": {"top_over_the_free_gas_eV": {"r²SCAN+rVV10": 1.03, "HSE06+D3(BJ)": 1.27, "rev-vdW-DF2": 1.0, "RPBE+D3(0)": 0.87}, "well_over_the_free_gas_eV": {"r²SCAN+rVV10": -0.124, "HSE06+D3(BJ)": -0.071, "rev-vdW-DF2": -0.102, "RPBE+D3(0)": -0.098}, "bonded_minimum_over_the_free_gas_eV": {"r²SCAN+rVV10": -6.78, "HSE06+D3(BJ)": -6.76, "rev-vdW-DF2": -6.57, "RPBE+D3(0)": -6.27}, "top_over_the_well_eV": {"r²SCAN+rVV10": 1.15, "HSE06+D3(BJ)": 1.35, "rev-vdW-DF2": 1.1, "RPBE+D3(0)": 0.97}}, "agreement": {"top_over_the_free_gas": "The 4 functionals span 0.40 eV (39% of r²SCAN+rVV10's value), and agree on the sign.", "well_over_the_free_gas": "The 4 functionals span 0.053 eV (43% of r²SCAN+rVV10's value), and agree on the sign.", "note": "At the top the sheet's bonds are 0.36 Å longer in all than when it is empty. By a fit across our cases, that alone lowers RPBE+D3(0)'s value by about 0.3 eV, as the sheet isn't at its own lattice constant, so the spread here isn't that of the fully relaxed methods."}, "the_gas's_vibrations_per_cm": {"about": "Harmonic, with the sheet held still, and negative where imaginary. Those under about 100 are within the noise.", "free": [1645], "at_the_top": [134, 157, 178, 193, 1570], "along_the_path": -106}, "what_zero_point_energy_would_add_to_the_top_eV": 0.036, "rates": {"about": "Passages a second through one opening, from the gas at 1 bar, by harmonic transition-state theory with no tunnelling: the prefactor times exp(−top/kT). The prefactor has the ideal gas's free energy, and its vibrations and zero-point energy, free and at the top, with the sheet held still and soft or imaginary modes taken as at least 50 cm⁻¹. It counts one saddle, however many alike there are, and assumes that the opening is empty, so it's rough, by a factor of ten or more. A method whose rate would exceed that at which the gas arrives at the channel is left out.", "at_25_C": {"the_gas's_entropy_J_per_mol_K": 205, "log10_of_arrivals_per_s": 8.4, "log10_of_the_prefactor_per_s": 4.5, "log10_of_the_rate_per_s": {"r²SCAN+rVV10": -12.9, "HSE06+D3(BJ)": -17.0, "rev-vdW-DF2": -12.4, "RPBE+D3(0)": -10.2}, "spread_in_decades": 6.8}, "at_400_C": {"the_gas's_entropy_J_per_mol_K": 230, "log10_of_arrivals_per_s": 8.2, "log10_of_the_prefactor_per_s": 5.0, "log10_of_the_rate_per_s": {"r²SCAN+rVV10": -2.7, "HSE06+D3(BJ)": -4.5, "rev-vdW-DF2": -2.5, "RPBE+D3(0)": -1.5}, "spread_in_decades": 3.0}}, "well_before_the_top": {"height_A": 2.45, "from_the_axis_A": 0.69, "tilt_degrees": 81, "own_bonds_A": ["O–O 1.224"], "closest_contacts_A": ["O to B 3.20", "O to H 2.89", "O to H 2.90", "O to H 2.95", "O to H 3.00", "O to H 3.05"], "bader_charge_e": -0.01, "largest_move_of_a_sheet_atom_A": 0.32, "cell_moment_muB": {"r²SCAN+rVV10": 2.0, "HSE06+D3(BJ)": 2.0, "rev-vdW-DF2": 2.0, "RPBE+D3(0)": 2.0}, "gap_between_the_cells_levels_at_Γ_eV": {"r²SCAN+rVV10": 1.78, "HSE06+D3(BJ)": 2.99}}, "bonded_minimum": {"height_A": 0.0, "from_the_axis_A": 0.89, "tilt_degrees": 53, "own_bonds_A": ["O–O 3.643"], "closest_contacts_A": ["O to B 1.38", "O to B 1.38", "O to H 0.97", "O to H 0.97"], "bader_charge_e": -2.87, "largest_move_of_a_sheet_atom_A": 1.63, "sheet_bonds_opened": ["B–H from 1.20 to 1.96 Å", "B–H from 1.20 to 1.96 Å"], "cell_moment_muB": 0, "gap_between_the_cells_levels_at_Γ_eV": {"r²SCAN+rVV10": 4.84, "HSE06+D3(BJ)": 5.56}}, "top_of_the_path": {"height_A": -0.1, "from_the_axis_A": 0.11, "tilt_degrees": 30, "own_bonds_A": ["O–O 1.228"], "closest_contacts_A": ["O to H 2.08", "O to H 2.08", "O to H 2.17", "O to H 2.17", "O to H 2.21", "O to H 2.21"], "bader_charge_e": -0.05, "widening_A": {"H": 0.13}, "largest_move_of_a_sheet_atom_A": 1.35, "cell_moment_muB": {"r²SCAN+rVV10": 2.0, "HSE06+D3(BJ)": 2.0, "rev-vdW-DF2": 2.0, "RPBE+D3(0)": 2.0}, "gap_between_the_cells_levels_at_Γ_eV": {"r²SCAN+rVV10": 1.06, "HSE06+D3(BJ)": 2.21}, "energy_of_deforming_the_sheet_alone_eV": 0.56}, "path": {"about": "In r²SCAN+rVV10 on the quicker settings, with the smearing's entropy. Here energies count from the first image, in which the gas is already near the sheet, at about -0.08 eV from the free gas. The images include the saddles that were climbed. The others are only roughly relaxed, on springs, and can lie a few per cent over those. Of two humps that mirror each other only one was climbed.", "images_height_A": [3.39, 3.02, 2.74, 2.54, 2.33, 2.1, 1.82, 1.56, 1.39, 1.32, 1.23, 0.87, 0.49, 0.16, -0.1, -0.42, -0.58, -0.77, -1.04, -1.41, -1.74, -2.03, -2.29, -2.51, -2.73, -2.95, -3.21, -3.53], "images_eV": [0.0, -0.01, 0.01, 0.03, 0.04, 0.04, 0.07, 0.16, 0.27, 0.33, 0.46, 0.71, 0.92, 1.05, 1.07, 1.02, 0.95, 0.83, 0.56, 0.24, 0.1, 0.04, 0.03, 0.04, 0.03, 0.04, 0.04, 0.05], "images_tilt_degrees": [59, 71, 74, 79, 84, 88, 84, 78, 71, 61, 37, 31, 29, 28, 30, 40, 50, 57, 66, 76, 80, 85, 89, 79, 73, 65, 59, 52], "images_cell_moment_muB": [2.0, 2.0, 2.0, 2.0, 2.0, 2.0, 2.0, 2.0, 2.0, 2.0, 2.0, 2.0, 2.0, 2.0, 2.0, 2.0, 2.0, 2.0, 2.0, 2.0, 2.0, 2.0, 2.0, 2.0, 2.0, 2.0, 2.0, 2.0], "saddles": [{"height_A": -0.1, "eV": 1.07}]}, "structures": {"about": "Cartesian positions in Å, from r²SCAN+rVV10, of the guest and then of 24 of the sheet's atoms about its way.", "cell": [[14.99, 0.0, 0.0], [-7.495, 12.982, 0.0], [0.0, 0.0, 14.0]], "empty": ["B -1.25 3.61 0.00", "N 0.00 2.95 0.00", "B 2.50 -2.89 0.00", "N 2.55 -1.47 0.00", "B 2.53 1.46 0.01", "N 3.75 0.73 0.00", "B 1.25 3.61 0.00", "N 2.51 2.88 0.00", "B 3.75 -0.72 0.00", "N -3.75 0.73 0.00", "B -2.50 -2.89 0.00", "N -1.24 -3.61 0.00", "B -3.75 -0.72 0.00", "N -2.55 -1.47 -0.01", "B -2.53 1.46 0.00", "N -2.51 2.88 0.00", "B 0.00 -2.92 0.00", "N 1.24 -3.61 0.00", "H 0.00 -1.72 0.00", "H -1.68 -0.97 -0.01", "H -1.49 0.86 0.00", "H 0.00 1.94 0.00", "H 1.49 0.86 0.01", "H 1.68 -0.97 0.01"], "well_before_the_top": ["O -0.22 -0.10 2.33", "O -0.93 0.88 2.52", "B -1.25 3.61 -0.09", "N 0.00 2.95 -0.10", "B 2.50 -2.89 0.06", "N 2.55 -1.47 0.09", "B 2.53 1.46 0.01", "N 3.75 0.73 0.05", "B 1.25 3.61 -0.04", "N 2.51 2.88 0.00", "B 3.75 -0.72 0.07", "N -3.75 0.73 -0.10", "B -2.50 -2.89 -0.01", "N -1.24 -3.61 0.00", "B -3.75 -0.72 -0.06", "N -2.55 -1.47 -0.05", "B -2.53 1.46 -0.18", "N -2.51 2.88 -0.12", "B 0.00 -2.92 -0.01", "N 1.25 -3.61 0.04", "H 0.00 -1.72 -0.06", "H -1.68 -0.97 -0.08", "H -1.50 0.86 -0.33", "H 0.00 1.94 -0.13", "H 1.49 0.86 -0.01", "H 1.68 -0.97 0.10"], "bonded_minimum": ["O 1.45 0.89 1.10", "O -1.45 0.89 -1.11", "B -1.24 3.63 -0.13", "N 0.00 2.97 0.00", "B 2.51 -2.86 -0.06", "N 2.55 -1.44 -0.09", "B 2.55 1.50 0.53", "N 3.76 0.75 0.24", "B 1.24 3.63 0.14", "N 2.50 2.91 0.27", "B 3.76 -0.69 0.07", "N -3.76 0.75 -0.24", "B -2.51 -2.86 0.05", "N -1.25 -3.58 0.05", "B -3.76 -0.69 -0.08", "N -2.55 -1.44 0.08", "B -2.55 1.50 -0.53", "N -2.50 2.91 -0.27", "B 0.00 -2.89 -0.01", "N 1.25 -3.58 -0.05", "H 0.00 -1.69 -0.01", "H -1.69 -0.95 0.25", "H -1.63 -0.02 -1.38", "H 0.00 1.96 0.00", "H 1.63 -0.02 1.36", "H 1.69 -0.95 -0.26"], "top_of_the_path": ["O 0.37 0.21 -0.67", "O -0.17 -0.10 0.39", "B -1.26 3.61 0.08", "N -0.02 2.96 0.37", "B 2.50 -2.89 0.08", "N 2.55 -1.49 0.37", "B 2.59 1.50 0.83", "N 3.77 0.73 0.55", "B 1.25 3.62 0.41", "N 2.51 2.90 0.55", "B 3.76 -0.73 0.41", "N -3.77 0.74 -0.47", "B -2.51 -2.91 -0.53", "N -1.24 -3.64 -0.47", "B -3.77 -0.72 -0.53", "N -2.59 -1.49 -0.75", "B -2.57 1.52 -0.58", "N -2.50 2.89 -0.14", "B 0.03 -2.99 -0.59", "N 1.25 -3.61 -0.14", "H 0.10 -1.94 -1.12", "H -1.73 -1.00 -0.95", "H -1.63 1.06 -1.12", "H -0.04 1.97 0.54", "H 1.66 0.96 1.34", "H 1.69 -1.02 0.54"]}, "notes_on_the_results": {"doubts": ["At the bonded minimum the guest has pulled one of the sheet's atoms from its place."]}, "run_times": ["r²SCAN+rVV10 relaxations of the perfect sheet's unit in VASP, at eight lattice constants (2 atoms): 412 s on 8 vCPUs (AMD EPYC).", "r²SCAN+rVV10 relaxation in VASP, with any trials of other spin states, 8 runs (72 to 74 atoms): 176 to 7,943 s each on 16 vCPUs (AMD EPYC, Intel Xeon).", "r²SCAN+rVV10 relaxation in VASP, with any trials of other spin states (2 atoms): 500 s on 8 vCPUs (AMD EPYC).", "a search for resting places and paths, by the learned potential PET-MAD-S 1.6 (74 atoms): 650 s on 8 vCPUs (Intel Xeon).", "r²SCAN+rVV10 relaxation of one image across its path, in VASP, 50 runs (74 atoms): 813 to 4,831 s each on 16 vCPUs (AMD EPYC, Intel Xeon).", "r²SCAN+rVV10 search for a saddle in VASP, which didn't settle (74 atoms): 4,785 s on 16 vCPUs (AMD EPYC).", "r²SCAN+rVV10 search for a saddle in VASP, with the guest's vibrations and any trials of other spin states there, 2 runs (74 atoms): 4,541 to 6,260 s each on 16 vCPUs (Intel Xeon).", "single points in VASP, with any trials of other spin states, by r²SCAN+rVV10, rev-vdW-DF2, RPBE+D3(0), 4 runs (72 to 74 atoms): 350 to 1,743 s each on 16 vCPUs (AMD EPYC, Intel Xeon).", "single points in VASP, with any trials of other spin states, by r²SCAN+rVV10, HSE06+D3(BJ), 4 runs (72 to 74 atoms): 269 to 825 s each on 32 vCPUs (AMD EPYC, Intel Xeon).", "single points in VASP, with any trials of other spin states, by r²SCAN+rVV10 (72 atoms): 205 s on 16 vCPUs (AMD EPYC).", "the guest's vibrations by finite differences, in r²SCAN+rVV10, in VASP (2 atoms): 1,235 s on 8 vCPUs (AMD EPYC).", "single points in VASP, with any trials of other spin states, by r²SCAN+rVV10, rev-vdW-DF2, RPBE+D3(0) (2 atoms): 375 s on 8 vCPUs (AMD EPYC).", "single points in VASP, with any trials of other spin states, by r²SCAN+rVV10, HSE06+D3(BJ) (2 atoms): 446 s on 8 vCPUs (AMD EPYC).", "single points in VASP, with any trials of other spin states, by r²SCAN+rVV10 (2 atoms): 155 s on 8 vCPUs (AMD EPYC)."]}